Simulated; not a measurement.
{"formula": "NaC2N3", "space_group": "P2_1/c", "property": "refractive index and optical absorption", "method": {"name": "r²SCAN by independent particles, moved to HSE06's gap, without excitons, local fields, phonons or spin–orbit coupling", "program": "dft", "known_error": "In our tests on 54 crystals with direct gaps over 1.2 eV, it missed the refractive index measured below the gap by 3% on average, while Abbe numbers were about a quarter too high, and absorption near the edge was often only half the measured."}, "notes": ["Local fields, which are strong in a molecule or a molecular ion, would lower the index most along its bonds, and can halve the birefringence.", "Coordinates of k are in the reciprocal axes of the conventional cell.", "The remaining notes are on the crystal's structure and ground state.", "The gap in r²SCAN is typically 20 to 30% too narrow, by our tests."], "caution": "The crystal's structure or ground state is in some doubt; see the notes after the results.", "values": {"refractive_index_at_long_wavelengths": 1.81, "electronic_permittivity": 3.28, "refractive_index_at_589_nm": 1.86, "refractive_index_at_589_nm_by_polarisation": {"perpendicular to the bc plane": 1.63, "along c": 1.86, "along b": 2.08}, "birefringence_at_long_wavelengths": 0.41, "birefringence_at_589_nm": 0.455, "abbe_number": 21, "onset_of_direct_absorption_at_1_per_μm_eV": 4.8, "onset_above_band_gap_eV": 0.02, "onset_of_direct_absorption_at_10_per_μm_eV": 5.05, "direct_absorption_at_589_nm_per_μm": 0, "efficiency_of_an_ideal_solar_cell_0.5_μm_thick_by_direct_absorption_percent": 0.0}, "measured": ["Measured: refractive index 1.41 (single crystal, at 589 nm, least principal value).", "Measured: refractive index 1.489 (single crystal, at 589 nm, middle principal value)."], "structure": {"cell": {"a": 3.532, "b": 23.23, "c": 11.024, "beta": 98.72}, "sites": [["Na", "4e", 0.117, 0.0106, 0.3535], ["Na", "4e", 0.2385, 0.6128, 0.5723], ["Na", "4e", 0.3382, 0.2439, 0.5094], ["C", "4e", 0.0761, 0.2077, 0.7682], ["C", "4e", 0.2088, 0.7053, 0.2729], ["C", "4e", 0.2989, 0.029, 0.1211], ["C", "4e", 0.3754, 0.6474, 0.1232], ["C", "4e", 0.4421, 0.0944, 0.5308], ["C", "4e", 0.47, 0.6176, 0.3225], ["N", "4e", 0.0585, 0.7454, 0.8133], ["N", "4e", 0.2005, 0.5171, 0.6459], ["N", "4e", 0.2135, 0.1725, 0.8378], ["N", "4e", 0.2279, 0.6983, 0.1526], ["N", "4e", 0.3238, 0.0519, 0.569], ["N", "4e", 0.3385, 0.6676, 0.3617], ["N", "4e", 0.4011, 0.0794, 0.0878], ["N", "4e", 0.4251, 0.6422, 0.0042], ["N", "4e", 0.4801, 0.6043, 0.2036]], "relaxed_in": "r²SCAN", "starting_structure": "a calculated one from the Materials Project"}, "ground_state": {"method": "r²SCAN", "program": "dft", "energy_above_hull_meV_per_atom": 37, "magnetic_order": "none"}, "notes_on_the_results": {"notes": ["Every transition is moved up by 0.85 eV, which makes the least direct gap 4.79 eV, as in HSE06. That is also its band gap.", "The transition across r²SCAN's least direct gap, at the zone-boundary point k = (0, 0.5, 0.5), is weak: its Kane energy 2|p|²/m is 0.17 eV, as a mean over polarisations. Several states lie at each end, and the Kane energy is summed over those at one end. The first transition at that point whose mean Kane energy is 1 eV or more lies 0.31 eV higher.", "Some polarisation reaches 1 per μm at 4.79 eV, and at 5.04 eV all of them do, a spread of 0.25 eV. The first polarisation lies at 31° from a and the last at 27° from a, 58° apart.", "Up to 12 eV, the mean ε₂, smoothed by 0.1 eV, has 5 peaks, of which the lowest in energy and the most prominent are 13 at 5.3 eV, 3.8 at 7.9 eV, 5.4 at 8.5 eV and 1.7 at 11.3 eV.", "The onsets share the error of HSE06's gap. In our tests on crystals other than halides to which it gave 4 to 6 eV, HSE06 missed 14 measured band gaps by 0.4 eV on average, nearly always too narrow, and 28 edges of absorption by as much, either way.", "The remaining notes are on the crystal's structure and ground state.", "Learned potentials relaxed some other structures of this formula and put them higher, and DFT didn't calculate them, so one may still be lower."]}, "run_times": {"this_property": ["HSE06 single point with band energies (72 atoms, 10 k-points, bands at 6 k-points): 72 s on 32 vCPUs (Intel Xeon).", "r²SCAN single point with independent-particle optics (72 atoms, 24 k-points, 12-point k-mesh for the optics, 390 bands, k·p interpolation between the k-points): 2.1 min on 16 vCPUs (Intel Xeon).", "r²SCAN single point with independent-particle optics (72 atoms, 24 k-points, 1 k-point for the optics, 117 empty bands): 71 s on 16 vCPUs (Intel Xeon).", "Together these used 91 vCPU-minutes."]}}